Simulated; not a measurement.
{"material": "Si₀.₇₈₁₂₅Ge₀.₂₁₈₇₅/Si on Si₀.₉₀₆₂₅Ge₀.₀₉₃₇₅(001)", "family": "junctions of silicon, germanium and tin", "design": {"substrate": "Si0.90625Ge0.09375", "face": "001", "first": "Si0.78125Ge0.21875", "second": "Si"}, "junction": "Si₀.₇₈₁₂₅Ge₀.₂₁₈₇₅/Si on Si₀.₉₀₆₂₅Ge₀.₀₉₃₇₅(001)", "substrate": "Si0.90625Ge0.09375", "face": "001", "method": "VASP. Each layer is strained to the substrate's lattice and relaxed in r²SCAN+rVV10. Its band edges are HSE06's, plus the shift that spin–orbit coupling gives the valence edge in r²SCAN. A superlattice of the two, relaxed in r²SCAN, lines them up. An alloy's conduction edge is the centre of its lowest unfolded valley. Its valence edge comes from the centre of its cell's three top levels, split again by the standard three-band formula, with its parents' calculated splitting under this strain and the cell's own strength of spin–orbit coupling.", "check_against_measurements": {"summary": "Against 19 measured junctions on (001), the barrier for holes missed by 0.10 eV on average, which passed narrowly. Most were measured by only one laboratory each, 17 have pure silicon as one side, and only three differ in tin, by up to 10%. The four barriers for electrons all join silicon to alloys with at most 35% germanium, so those in germanium-rich or tin alloys are unchecked, as are junctions of germanium with its tin alloys, the (110) face and the gaps.", "properties": {"barrier for holes": {"bar": "met", "least_change_taken_as_resolved": "0.2 eV"}, "barrier for electrons": {"bar": "missed, with only four measured junctions against the six needed, though those were 0.05 eV off on average", "least_change_taken_as_resolved": "0.2 eV"}}}, "limits": "The atoms are at rest and the interfaces abrupt. Each layer is taken as coherent and uniform, whether or not it could be grown so. This method's gaps are mostly too small, by up to about 0.3 eV in cubic III–V compounds, 0.5 in cubic II–VI ones and 0.9 in ZnO, so it can close a narrow gap that is really open. Against the centre of the top levels in cells of 256 atoms, in r²SCAN without spin–orbit coupling, an alloy's valence edge was mostly within 0.04 eV, but up to 0.12 too low in alloys of very unlike anions, whose highest, partly localised level lay up to 0.18 above it. The small cell also mixes the valleys, so the conduction edge can lie 0.3 eV above the cell's lowest level, and is then uncertain by about 0.1.", "definition": "A barrier is the step in energy that a carrier meets in passing from the first layer into the second, as the mean of the superlattice's two interfaces. For electrons it is the second layer's conduction edge less the first's, and for holes the first layer's valence edge less the second's.", "barriers_eV": {"HSE06": {"electrons": -0.123, "holes": 0.16}, "HSE06 with spin–orbit coupling": {"electrons": -0.123, "holes": 0.189}}, "alignment_as_calculated": "of type II, with electrons in the second layer and holes in the first, whose edges lie 0.88 eV apart, though its smaller barrier is near enough to zero for the method's error to change the type", "first_layer": {"material": "Si0.78125Ge0.21875", "cell": "one special quasirandom structure of 32 atoms", "unstrained_a_by_Vegards_law_A": 5.48, "mean_strain_in_plane_percent": -0.51, "strain_along_growth_axis_percent": 0.19, "mean_tensile_stress_in_plane_GPa": -0.7, "mean_bond_lengths_A": {"Ge–Ge": 2.427, "Si–Ge": 2.384, "Si–Si": 2.352}, "band_gap_eV": {"HSE06": 1.037, "HSE06 with spin–orbit coupling": 1.0}, "HSE06_valleys_above_conduction_edge_eV": {"Δ": [0.0, 0.0, 0.06], "X": [0.1, 0.12, 0.12], "L": [0.85, 0.85, 0.85, 0.86], "Γ": [2.09]}, "splitting_of_top_two_valence_bands_from_its_parents_under_this_strain_eV": 0.036, "small_cells_own_highest_level_above_the_valence_edge_eV": -0.002, "structure_before_relaxing": {"cell_A": [[7.71, 0.0, 0.0], [0.0, 7.71, 0.0], [0.0, 0.0, 11.013]], "symbols": ["Si", "Si", "Si", "Si", "Si", "Si", "Si", "Si", "Si", "Si", "Ge", "Si", "Si", "Si", "Ge", "Si", "Si", "Si", "Si", "Si", "Si", "Si", "Si", "Ge", "Ge", "Si", "Si", "Si", "Ge", "Ge", "Ge", "Si"], "positions_A": [[0.0, 0.0, 0.688], [1.928, 0.0, 2.065], [1.928, 1.928, 3.442], [0.0, 1.928, 4.818], [0.0, 0.0, 6.195], [1.928, 0.0, 7.571], [1.928, 1.928, 8.948], [0.0, 1.928, 10.325], [0.0, 3.855, 0.688], [1.928, 3.855, 2.065], [1.928, 5.783, 3.442], [0.0, 5.783, 4.818], [0.0, 3.855, 6.195], [1.928, 3.855, 7.571], [1.928, 5.783, 8.948], [0.0, 5.783, 10.325], [3.855, 0.0, 0.688], [5.783, 0.0, 2.065], [5.783, 1.928, 3.442], [3.855, 1.928, 4.818], [3.855, 0.0, 6.195], [5.783, 0.0, 7.571], [5.783, 1.928, 8.948], [3.855, 1.928, 10.325], [3.855, 3.855, 0.688], [5.783, 3.855, 2.065], [5.783, 5.783, 3.442], [3.855, 5.783, 4.818], [3.855, 3.855, 6.195], [5.783, 3.855, 7.571], [5.783, 5.783, 8.948], [3.855, 5.783, 10.325]]}, "structure_after_relaxing": {"cell_A": [[7.71, 0.0, 0.0], [0.0, 7.71, 0.0], [0.0, 0.0, 10.98]], "symbols": ["Si", "Si", "Si", "Si", "Si", "Si", "Si", "Si", "Si", "Si", "Ge", "Si", "Si", "Si", "Ge", "Si", "Si", "Si", "Si", "Si", "Si", "Si", "Si", "Ge", "Ge", "Si", "Si", "Si", "Ge", "Ge", "Ge", "Si"], "positions_A": [[0.0, 0.009, 0.696], [1.92, 0.023, 2.044], [1.921, 1.917, 3.426], [0.003, 1.92, 4.794], [-0.003, 0.007, 6.166], [1.92, 0.02, 7.519], [1.895, 1.92, 8.899], [-0.0, 1.919, 10.298], [-0.004, 3.845, 0.692], [1.9, 3.83, 2.069], [1.918, 5.792, 3.431], [-0.019, 5.791, 4.823], [0.021, 3.85, 6.147], [1.9, 3.836, 7.543], [1.92, 5.79, 8.922], [0.004, 5.79, 10.345], [3.854, -0.013, 0.716], [5.79, 0.0, 2.064], [5.79, 1.92, 3.431], [3.853, 1.901, 4.768], [3.858, 0.012, 6.17], [5.791, 0.025, 7.524], [5.814, 1.897, 8.921], [3.854, 1.897, 10.269], [3.858, 3.867, 0.712], [5.81, 3.854, 2.089], [5.794, 5.789, 3.438], [3.876, 5.81, 4.799], [3.834, 3.846, 6.151], [5.812, 3.833, 7.551], [5.789, 5.818, 8.946], [3.85, 5.809, 10.321]]}}, "second_layer": {"material": "Si", "cell": "four atoms", "unstrained_a_by_Vegards_law_A": 5.432, "mean_strain_in_plane_percent": 0.37, "strain_along_growth_axis_percent": -0.28, "mean_tensile_stress_in_plane_GPa": 0.7, "mean_bond_lengths_A": {"Si–Si": 2.356}, "band_gap_eV": {"HSE06": 1.074, "HSE06 with spin–orbit coupling": 1.067}, "HSE06_valleys_above_conduction_edge_eV": {"Δ": [0.06, 0.06, -0.0], "X": [0.21, 0.21, 0.15], "L": [1.11, 1.11, 1.11, 1.11], "Γ": [2.19]}, "r2SCAN_splitting_of_top_two_valence_bands_eV": 0.04, "structure_before_relaxing": {"cell_A": [[3.855, 0.0, 0.0], [0.0, 3.855, 0.0], [0.0, 0.0, 5.413]], "symbols": ["Si", "Si", "Si", "Si"], "positions_A": [[0.0, 0.0, 0.677], [1.928, 0.0, 2.03], [1.928, 1.928, 3.383], [0.0, 1.928, 4.737]]}, "structure_after_relaxing": {"cell_A": [[3.855, 0.0, 0.0], [0.0, 3.855, 0.0], [0.0, 0.0, 5.417]], "symbols": ["Si", "Si", "Si", "Si"], "positions_A": [[-0.0, -0.0, 0.677], [1.928, -0.0, 2.031], [1.928, 1.928, 3.385], [0.0, 1.928, 4.74]]}}, "superlattice_before_relaxing": {"cell_A": [[7.71, 0.0, 0.0], [0.0, 7.71, 0.0], [0.0, 0.0, 32.721]], "symbols": ["Si", "Si", "Si", "Si", "Si", "Si", "Si", "Si", "Si", "Si", "Ge", "Si", "Si", "Si", "Ge", "Si", "Si", "Si", "Si", "Si", "Si", "Si", "Si", "Ge", "Ge", "Si", "Si", "Si", "Ge", "Ge", "Ge", "Si", "Si", "Si", "Si", "Si", "Si", "Si", "Ge", "Si", "Si", "Si", "Si", "Si", "Ge", "Si", "Si", "Si", "Si", "Si", "Si", "Si", "Si", "Si", "Si", "Si", "Si", "Si", "Si", "Si", "Si", "Si", "Si", "Si", "Si", "Si", "Si", "Si", "Si", "Si", "Si", "Si", "Si", "Si", "Si", "Si", "Si", "Si", "Si", "Si", "Si", "Si", "Si", "Si", "Si", "Si", "Si", "Si", "Si", "Si", "Si", "Si", "Si", "Si", "Si", "Si"], "positions_A": [[0.0, 0.009, 0.696], [1.92, 0.023, 2.044], [1.921, 1.917, 3.426], [0.003, 1.92, 4.794], [7.708, 0.007, 6.166], [1.92, 0.02, 7.519], [1.895, 1.92, 8.899], [7.71, 1.919, 10.298], [7.706, 3.845, 0.692], [1.9, 3.83, 2.069], [1.918, 5.792, 3.431], [7.691, 5.791, 4.823], [0.021, 3.85, 6.147], [1.9, 3.836, 7.543], [1.92, 5.79, 8.922], [0.004, 5.79, 10.345], [3.854, 7.697, 0.716], [5.79, 0.0, 2.064], [5.79, 1.92, 3.431], [3.853, 1.901, 4.768], [3.858, 0.012, 6.17], [5.791, 0.025, 7.524], [5.814, 1.897, 8.921], [3.854, 1.897, 10.269], [3.858, 3.867, 0.712], [5.81, 3.854, 2.089], [5.794, 5.789, 3.438], [3.876, 5.81, 4.799], [3.834, 3.846, 6.151], [5.812, 3.833, 7.551], [5.789, 5.818, 8.946], [3.85, 5.809, 10.321], [0.0, 0.009, 11.677], [1.92, 0.023, 13.025], [1.921, 1.917, 14.406], [0.003, 1.92, 15.774], [7.706, 3.845, 11.673], [1.9, 3.83, 13.049], [1.918, 5.792, 14.412], [7.691, 5.791, 15.804], [3.854, 7.697, 11.696], [5.79, 0.0, 13.045], [5.79, 1.92, 14.411], [3.853, 1.901, 15.748], [3.858, 3.867, 11.692], [5.81, 3.854, 13.07], [5.794, 5.789, 14.418], [3.876, 5.81, 15.779], [0.0, 0.0, 17.148], [1.928, 0.0, 18.502], [1.928, 1.928, 19.856], [0.0, 1.928, 21.21], [0.0, 0.0, 22.564], [1.928, 0.0, 23.919], [1.928, 1.928, 25.273], [0.0, 1.928, 26.627], [0.0, 0.0, 27.981], [1.928, 0.0, 29.335], [1.928, 1.928, 30.69], [0.0, 1.928, 32.044], [0.0, 3.855, 17.148], [1.928, 3.855, 18.502], [1.928, 5.783, 19.856], [0.0, 5.783, 21.21], [0.0, 3.855, 22.564], [1.928, 3.855, 23.919], [1.928, 5.783, 25.273], [0.0, 5.783, 26.627], [0.0, 3.855, 27.981], [1.928, 3.855, 29.335], [1.928, 5.783, 30.69], [0.0, 5.783, 32.044], [3.855, 0.0, 17.148], [5.783, 0.0, 18.502], [5.783, 1.928, 19.856], [3.855, 1.928, 21.21], [3.855, 0.0, 22.564], [5.783, 0.0, 23.919], [5.783, 1.928, 25.273], [3.855, 1.928, 26.627], [3.855, 0.0, 27.981], [5.783, 0.0, 29.335], [5.783, 1.928, 30.69], [3.855, 1.928, 32.044], [3.855, 3.855, 17.148], [5.783, 3.855, 18.502], [5.783, 5.783, 19.856], [3.855, 5.783, 21.21], [3.855, 3.855, 22.564], [5.783, 3.855, 23.919], [5.783, 5.783, 25.273], [3.855, 5.783, 26.627], [3.855, 3.855, 27.981], [5.783, 3.855, 29.335], [5.783, 5.783, 30.69], [3.855, 5.783, 32.044]]}, "superlattice_after_relaxing": {"cell_A": [[7.71, 0.0, 0.0], [0.0, 7.71, 0.0], [0.0, 0.0, 32.721]], "symbols": ["Si", "Si", "Si", "Si", "Si", "Si", "Si", "Si", "Si", "Si", "Ge", "Si", "Si", "Si", "Ge", "Si", "Si", "Si", "Si", "Si", "Si", "Si", "Si", "Ge", "Ge", "Si", "Si", "Si", "Ge", "Ge", "Ge", "Si", "Si", "Si", "Si", "Si", "Si", "Si", "Ge", "Si", "Si", "Si", "Si", "Si", "Ge", "Si", "Si", "Si", "Si", "Si", "Si", "Si", "Si", "Si", "Si", "Si", "Si", "Si", "Si", "Si", "Si", "Si", "Si", "Si", "Si", "Si", "Si", "Si", "Si", "Si", "Si", "Si", "Si", "Si", "Si", "Si", "Si", "Si", "Si", "Si", "Si", "Si", "Si", "Si", "Si", "Si", "Si", "Si", "Si", "Si", "Si", "Si", "Si", "Si", "Si", "Si"], "positions_A": [[-0.006, 0.004, 0.684], [1.923, 0.022, 2.024], [1.921, 1.913, 3.415], [0.004, 1.92, 4.787], [7.708, 0.007, 6.162], [1.919, 0.02, 7.517], [1.894, 1.919, 8.899], [7.711, 1.917, 10.302], [7.705, 3.852, 0.698], [1.904, 3.833, 2.064], [1.921, 5.796, 3.424], [7.692, 5.791, 4.817], [0.022, 3.85, 6.142], [1.899, 3.835, 7.543], [1.919, 5.79, 8.924], [0.005, 5.791, 10.351], [3.862, 7.713, 0.692], [5.788, -0.001, 2.056], [5.79, 1.919, 3.425], [3.852, 1.899, 4.762], [3.858, 0.013, 6.169], [5.791, 0.026, 7.522], [5.815, 1.895, 8.922], [3.853, 1.895, 10.271], [3.86, 3.853, 0.698], [5.807, 3.856, 2.088], [5.791, 5.791, 3.434], [3.876, 5.812, 4.797], [3.833, 3.845, 6.147], [5.813, 3.832, 7.55], [5.79, 5.82, 8.949], [3.849, 5.81, 10.325], [0.002, 0.01, 11.688], [1.922, 0.025, 13.043], [1.923, 1.925, 14.424], [-0.002, 1.922, 15.784], [7.707, 3.843, 11.676], [1.899, 3.828, 13.053], [1.919, 5.783, 14.423], [7.686, 5.787, 15.809], [3.852, 7.698, 11.704], [5.788, 0.001, 13.053], [5.787, 1.923, 14.421], [3.857, 1.927, 15.773], [3.858, 3.866, 11.696], [5.811, 3.852, 13.073], [5.792, 5.786, 14.421], [3.88, 5.782, 15.791], [-0.005, 0.004, 17.15], [1.93, 0.0, 18.493], [1.929, 1.928, 19.849], [0.002, 1.927, 21.207], [0.001, -0.0, 22.562], [1.927, -0.0, 23.918], [1.928, 1.928, 25.273], [0.0, 1.929, 26.628], [0.001, -0.001, 27.979], [1.924, 0.0, 29.339], [1.925, 1.925, 30.698], [-0.006, 1.93, 32.052], [-0.005, 3.85, 17.143], [1.93, 3.855, 18.489], [1.929, 5.782, 19.848], [0.0, 5.783, 21.204], [0.001, 3.856, 22.561], [1.927, 3.856, 23.918], [1.928, 5.783, 25.273], [0.0, 5.782, 26.627], [0.001, 3.856, 27.985], [1.927, 3.855, 29.343], [1.924, 5.786, 30.698], [-0.001, 5.781, 32.059], [3.859, 0.003, 17.136], [5.78, 0.005, 18.502], [5.781, 1.928, 19.859], [3.853, 1.928, 21.209], [3.854, -0.001, 22.563], [5.783, 0.0, 23.917], [5.782, 1.928, 25.273], [3.855, 1.928, 26.629], [3.854, -0.0, 27.985], [5.786, -0.001, 29.335], [5.785, 1.925, 30.687], [3.862, 1.906, 32.035], [3.86, 3.852, 17.137], [5.78, 3.849, 18.498], [5.781, 5.782, 19.849], [3.855, 5.782, 21.206], [3.854, 3.856, 22.563], [5.783, 3.855, 23.917], [5.782, 5.783, 25.273], [3.854, 5.783, 26.629], [3.854, 3.856, 27.985], [5.783, 3.857, 29.34], [5.787, 5.786, 30.696], [3.856, 5.805, 32.042]]}, "run_times": ["r²SCAN+rVV10 relaxation of a strained layer in VASP, 2 runs (4 to 32 atoms): 62 to 858 s each on 16 vCPUs (AMD EPYC, Intel Xeon).", "r²SCAN and HSE06 levels of a strained layer in VASP, 2 runs (4 to 32 atoms): 26 to 990 s each on 16 vCPUs (AMD EPYC).", "r²SCAN levels of a strained layer, without and with spin–orbit coupling, in VASP, 2 runs (4 to 32 atoms): 30 to 346 s each on 16 vCPUs (AMD EPYC, Intel Xeon).", "r²SCAN relaxation of the superlattice in VASP (96 atoms): 629 s on 60 vCPUs (AMD EPYC)."]}